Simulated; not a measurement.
{"formula": "Ta2B", "space_group": "I4/mcm", "property": "barrier to an atom's migration", "of": {"atom": "Ta", "mechanism": "interstitial", "path": "the easiest"}, "method": {"name": "a search for hops in the learned potential PET-MAD, which gave no path to be calculated in r²SCAN", "program": "UPET 0.3.1 and ASE 3.30", "known_error": "For self-interstitials in our tests, plain r²SCAN was within 0.06 eV of the measured barrier in four pure metals, and 0.8 eV above it in platinum."}, "notes": ["Within one search, any second potential only recalculates the energies, with no atom moved, and its figures aren't given here.", "The values leave out spin–orbit coupling."], "structure": {"cell": {"a": 5.787, "c": 4.865}, "sites": [["Ta", "8h", 0.1667, 0.6667, 0], ["B", "4a", 0, 0, 0.25]], "relaxed_in": "r²SCAN", "starting_structure": "a measured one from the Crystallography Open Database"}, "values": {"barrier_eV": null}, "ground_state": {"method": "r²SCAN", "program": "dft", "energy_above_hull_meV_per_atom": 33, "magnetic_order": "none"}, "notes_on_the_results": {"notes": ["No barrier is given, since the perfect crystal is unstable in the learned potential PET-MAD: relaxed from small random shifts, its atoms end up to 0.3 Å from their sites, and its energy falls by 27 meV per atom, which is too far for the search to follow hops between those sites. That rests on structures that the potential relaxed and DFT didn't."]}, "run_times": {"this_property": ["The learned potential PET-MAD, relaxations and nudged elastic bands for an interstitial's hops, unfinished (49 atoms): 47 s on 16 vCPUs (AMD EPYC)."]}}